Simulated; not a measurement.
{"material": "amorphous ZrO₂", "defect": "interstitial B", "method": "These results are calculated by density functional theory, in the hybrid HSE06 unless a key names another functional. The film is modelled by 6 periodic cells, with no surface, which were chosen from 12 for a low energy and a wide gap. First the learned potential PET-MAD-S 1.6 quenched them from the melt at about 70 K/ps, with springs to keep hot anions from pairing. r²SCAN then aged each by keeping whichever of over 100 local disturbances lowered it, and r²SCAN+rVV10 relaxed it to zero stress. Plain r²SCAN then relaxed its atoms once more. Each site is a random hollow of a cell. The film only relaxes about the defect, and isn't melted or annealed with it, so an impurity that was there during growth may be bonded otherwise. The search can move the defect by a bond or more, and to another place at each charge. Our plane-wave PAW DFT code relaxed each charge at fixed volume and spin, first in r²SCAN (500 eV) from distorted starts and from the neighbouring charges' structures, and then in HSE06 (450 eV) from the best of those, at Γ. Spin–orbit coupling and zero-point motion are left out. Charged cells have Kumagai and Oba's correction, and vertical levels that of Gake et al., both in our own code, with the film's dielectric constants from perturbation theory in r²SCAN, at Γ in one to three of its cells.", "known_error": "In our tests, mostly on vacancies, H and main-group guests in oxides and nitrides, a site's thermodynamic level in HSE06 moved by 0.05 eV in VASP at the same structures (root mean square), by 0.2 in a cell four times as large, and by 0.2 with 60% more starts, which moved a mean of six sites by 0.1. Most hardly moved, and a few by 1 eV or more. Those starts moved HSE06's vertical levels by 0.4 eV, and formation energies in both HSE06 and r²SCAN by 0.2, apart from two sites in Si₃N₄. Where we compared them, HSE06's gaps of such cells lay from about 1.5 eV under measured ones (SiO₂ and AlN) to about 1 over (Nb₂O₅), so whether a level near an edge is in a real film's gap isn't settled.", "check_against_measurements": "In HSE06, eleven vertical levels in amorphous oxides were 0.9 eV from measured absorption, photoemission and detrapping energies (root mean square), which misses our bar of 0.6, though an absorption also has the attraction that these leave out. The error in a change was 1.2 eV, against 2.1 for predicting none. HSE06's thermodynamic levels in two silicate glasses failed against redox potentials in melts: under 80% of pairs were in order, and changes were worse than predicting none. A melt compensates each charge and these cells don't, and the errors follow the defect's charge, by about 1 eV for each unit.", "definitions": "A level is the Fermi level at which two relaxed charges are equal in energy, whatever barrier lies between them. A vertical level keeps the atoms of its first charge, and has no attraction between electron and hole. Each method's edges are its own highest filled and lowest empty levels of the same cell with nothing added. They can be tail states, and they and the film's own traps can lie on the miscoordinated atoms that a fast quench leaves. U is the level at which a charge gains an electron less that at which it loses one. It is given only at sites where every carrier is on or beside the defect, and the spin on the B changes in both steps with no bond between anions made or broken, so its mean needn't be the difference of the mean levels. A carrier counts as spread if under about half of it lies in a sphere of 15 atoms' volume. So small a cell can't hold a shallow, hydrogen-like state. A state with no unpaired electron is spin-restricted. Each method has its own state of each charge, which is the lowest that it found, except that one with a spread carrier has to be 0.7 eV lower to count, and one with a carrier trapped elsewhere 0.5 eV. Charges that weren't tried can be lower, as the film itself can trap further carriers. A bond is any contact within 0.45 Å of the covalent radii's sum that no third atom bridges at over 80°. Formation energies have the Fermi level at the method's own valence edge, and exchange atoms with α-rhombohedral B. They leave out what the glass itself gained, where undoing the defect shows a gain. If the B held all the change, its formal valence would be the charge. An atom's spin or share is that in its Voronoi cell.", "charges_tried": ["+3", "+2", "+1"], "site": "2 of 6", "place_angstrom": [1.14, 5.7, 0.8], "the_host_cells_atoms_by_number_of_bonds_in_r2scan": {"O": {"2": 3, "3": 43, "4": 26}, "Zr": {"5": 1, "6": 15, "7": 16, "8": 4}}, "structure_before_relaxing_made_from_the_r2scan_host": {"lattice_angstrom": [[10.861, 0.151, -0.11], [0.15, 10.76, 0.045], [-0.113, 0.045, 11.464]], "positions_angstrom": {"O1": [0.73, 4.31, 7.29], "O2": [6.19, 6.11, 2.67], "O3": [8.78, 1.59, 7.95], "O4": [4.35, 8.71, 2.46], "O5": [4.2, 3.57, 3.59], "O6": [9.13, 3.8, 9.23], "O7": [7.6, 9.47, 9.8], "O8": [1.07, 7.69, 3.89], "O9": [5.86, 8.81, 6.15], "O10": [7.68, 1.45, 10.52], "O11": [7.83, 4.8, 4.19], "O12": [6.76, 4.52, 10.33], "O13": [4.13, 9.44, 11.27], "O14": [4.54, 1.29, 11.32], "O15": [1.92, 7.58, 10.97], "O16": [0.41, 2.26, 9.18], "O17": [2.06, 2.89, 0.31], "O18": [6.11, 3.83, 1.19], "O19": [1.89, 5.22, 5.14], "O20": [6.24, 3.5, 5.52], "O21": [0.19, 0.56, 0.43], "O22": [4.6, 7.07, 7.99], "O23": [7.41, 7.14, 4.8], "O24": [0.77, 10.2, 3.79], "O25": [3.66, 10.44, 4.67], "O26": [0.07, 10.2, 6.84], "O27": [3.08, 10.4, 7.68], "O28": [3.69, 4.33, 6.91], "O29": [3.76, 1.9, 5.94], "O30": [10.2, -0.07, 9.42], "O31": [2.92, 2.02, 8.66], "O32": [1.68, 2.32, 4.25], "O33": [6.6, 6.89, 9.81], "O34": [0.8, 1.76, 6.66], "O35": [5.22, 6.02, 5.3], "O36": [10.17, 5.62, 4.28], "O37": [10.24, 1.79, 2.98], "O38": [8.07, 9.63, 7.39], "O39": [2.84, 6.3, 2.16], "O40": [9.06, 10.29, 1.9], "O41": [8.75, 6.04, 10.92], "O42": [6.71, 9.46, 3.83], "O43": [2.85, 5.44, 9.22], "O44": [2.15, 10.86, 10.16], "O45": [7.63, 2.49, 3.04], "O46": [9.8, 7.99, 6.16], "O47": [0.65, 5.04, 10.47], "O48": [8.58, 4.92, 1.79], "O49": [0.96, 8.74, 9.03], "O50": [7.55, 6.92, 7.42], "O51": [1.6, 6.89, 7.17], "O52": [6.26, 4.65, 7.89], "O53": [5.37, 1.07, 2.92], "O54": [9.03, 4.99, 6.86], "O55": [10.57, 6.73, 1.85], "O56": [10.1, 6.87, 8.51], "O57": [10.09, 3.06, 0.39], "O58": [6.09, 0.96, 6.67], "O59": [9.24, 8.35, 3.64], "O60": [0.41, 4.04, 2.4], "O61": [6.71, 10.44, 1.16], "O62": [7.72, 7.58, 1.28], "O63": [10.16, 8.82, 0.2], "O64": [8.83, 10.87, 4.72], "O65": [4.8, 6.33, 11.43], "O66": [9.67, 2.81, 5.3], "O67": [4.3, 3.73, 10.22], "O68": [3.55, 7.81, 4.91], "O69": [1.77, 8.99, 1.58], "O70": [2.76, 0.76, 2.15], "O71": [5.67, 1.89, 8.96], "O72": [5.43, 10.08, 8.53], "Zr73": [6.92, 5.76, 0.53], "Zr74": [5.48, 7.71, 4.08], "Zr75": [2.1, 3.29, 6.04], "Zr76": [3.45, 6.35, 6.39], "Zr77": [9.7, 1.86, 10.3], "Zr78": [2.2, 3.52, 9.95], "Zr79": [5.98, 2.73, 10.94], "Zr80": [10.01, 8.99, 7.95], "Zr81": [4.66, 10.47, 6.44], "Zr82": [8.51, 6.56, 3.11], "Zr83": [-0.11, 6.03, 6.3], "Zr84": [7.44, 0.43, 2.96], "Zr85": [0.94, 1.93, 1.68], "Zr86": [8.24, 5.58, 8.99], "Zr87": [4.92, 5.52, 9.45], "Zr88": [8.14, 9.26, 0.3], "Zr89": [8.09, 9.03, 5.37], "Zr90": [9.41, 3.56, 3.41], "Zr91": [4.7, 10.61, 1.38], "Zr92": [6.38, 8.25, 8.31], "Zr93": [7.22, 0.53, 8.55], "Zr94": [1.25, 6.65, 9.27], "Zr95": [5.25, 2.88, 7.09], "Zr96": [7.05, 5.39, 6.02], "Zr97": [2.51, 9.1, 3.61], "Zr98": [10.63, 8.91, 2.32], "Zr99": [10.33, 5.08, 0.46], "Zr100": [10.6, 0.93, 4.9], "Zr101": [3.9, 0.38, 9.58], "Zr102": [9.94, 3.18, 7.4], "Zr103": [0.9, 9.53, 11.03], "Zr104": [3.56, 7.54, 0.77], "Zr105": [1.12, 0.43, 8.23], "Zr106": [6.09, 3.96, 3.24], "Zr107": [1.28, 5.77, 3.23], "Zr108": [3.61, 1.68, 3.81], "B109": [1.14, 5.7, 0.8]}}, "gap_in_hse06_ev": 5.35, "gap_in_r2scan_ev": 4.2, "levels": [{"charges": "+3/+2", "above_valence_edge_in_hse06_ev": 4.24, "below_conduction_edge_in_hse06_ev": 1.11, "above_valence_edge_in_r2scan_ev": 3.43, "notes_on_hse06": ["Here a carrier lies mainly on the film's atoms beyond the defect's first neighbours at charge +2, in a trap that the film has anyway or that the defect made."]}, {"charges": "+2/+1", "above_valence_edge_in_hse06_ev": 4.63, "below_conduction_edge_in_hse06_ev": 0.72, "above_valence_edge_in_r2scan_ev": 3.82, "notes_on_hse06": ["Here a carrier lies mainly on the film's atoms beyond the defect's first neighbours at charge +2 and +1, in a trap that the film has anyway or that the defect made."]}], "states_in_hse06": [{"charge": "+3", "unpaired_electrons": 0, "lowest_of_the_charges_tried_at_fermi_levels": "below 4.24 eV", "formation_energy_in_r2scan_ev": -8.87, "correction_included_in_hse06_ev": 0.93, "bonds_of_the_added_B": "O at 1.43, O at 1.48, O at 1.50, O at 1.53 Å", "unpaired_electrons_tried_in_either_method": [0], "starts": {"HSE06": 1, "r²SCAN": 13}, "largest_force_ev_per_angstrom": 0.018, "relaxed_positions_of_atoms_that_moved_over_0.15_angstrom": {"O4": [4.19, 8.55, 2.52], "O5": [4.28, 3.38, 3.5], "O7": [8.03, 9.34, 9.58], "O8": [1.14, 7.23, 4.51], "O9": [5.72, 8.76, 6.21], "O10": [7.52, 1.41, 10.43], "O13": [3.18, 9.26, 11.62], "O14": [4.59, 1.09, 11.2], "O15": [1.35, 7.43, 11.48], "O17": [1.94, 3.01, 0.27], "O19": [2.14, 4.97, 5.21], "O20": [6.38, 3.57, 5.42], "O21": [0.29, 0.22, 0.88], "O23": [7.57, 7.22, 4.72], "O24": [0.89, 10.11, 4.12], "O26": [-0.05, 10.29, 7.0], "O27": [3.09, 10.56, 7.67], "O28": [3.84, 4.34, 7.11], "O30": [10.27, 0.04, 9.6], "O31": [2.76, 2.25, 8.42], "O32": [1.69, 2.17, 4.43], "O37": [10.3, 1.57, 2.97], "O38": [8.07, 9.73, 7.2], "O39": [2.82, 6.23, 2.38], "O40": [8.54, 10.55, 1.61], "O41": [8.72, 5.89, 10.93], "O43": [2.83, 5.61, 9.56], "O44": [2.22, 11.09, 10.16], "O46": [9.9, 8.03, 6.28], "O47": [0.51, 5.01, 10.34], "O49": [0.97, 8.77, 9.21], "O51": [1.7, 6.82, 7.29], "O52": [6.42, 4.69, 7.82], "O53": [5.31, 0.8, 2.7], "O54": [9.14, 5.11, 6.85], "O55": [10.87, 6.58, 1.65], "O56": [10.02, 7.03, 8.7], "O57": [10.08, 2.86, 0.34], "O59": [9.46, 8.46, 3.41], "O60": [0.38, 3.87, 2.44], "O61": [6.2, 9.56, 0.6], "O62": [7.88, 7.45, 1.26], "O63": [10.28, 8.71, 0.51], "O64": [9.02, 10.82, 4.46], "O68": [3.65, 7.75, 5.02], "O69": [1.23, 8.57, 2.03], "O71": [5.62, 1.99, 8.84], "Zr75": [2.24, 3.18, 6.29], "Zr77": [9.48, 1.93, 10.13], "Zr78": [2.08, 3.63, 9.92], "Zr80": [9.82, 9.07, 8.19], "Zr82": [8.68, 6.62, 3.03], "Zr83": [0.08, 6.17, 6.2], "Zr84": [7.28, 0.5, 3.08], "Zr88": [8.04, 9.11, 0.19], "Zr89": [8.39, 9.03, 5.28], "Zr91": [4.55, 10.44, 1.26], "Zr95": [5.42, 2.96, 6.96], "Zr96": [7.21, 5.46, 5.98], "Zr97": [2.35, 8.72, 3.85], "Zr98": [10.4, 10.05, 2.45], "Zr99": [10.31, 4.88, 0.39], "Zr100": [10.74, 1.01, 5.05], "Zr101": [3.89, 0.75, 9.29], "Zr103": [1.15, 9.65, 11.11], "Zr104": [3.51, 7.31, 0.92], "Zr107": [1.32, 5.49, 3.39], "B109": [0.46, 7.64, 1.14]}}, {"charge": "+2", "unpaired_electrons": 1, "carriers": "some trapped elsewhere in the film", "lowest_of_the_charges_tried_at_fermi_levels": "above 4.24 eV and below 4.63 eV", "formation_energy_in_r2scan_ev": -5.43, "correction_included_in_hse06_ev": 0.59, "bonds_of_the_added_B": "O at 1.43, O at 1.48, O at 1.51, O at 1.53 Å", "atoms_with_most_spin": [{"atom": "Zr101", "spin": 0.33, "from_the_added_atom_angstrom": 6.3, "bonds": "O at 2.09, O at 2.10, O at 2.11, O at 2.14, O at 2.16, O at 2.22 Å"}, {"atom": "Zr81", "spin": 0.27, "from_the_added_atom_angstrom": 7.4, "bonds": "O at 2.04, O at 2.08, O at 2.10, O at 2.12, O at 2.28, O at 2.35 Å"}], "unpaired_electrons_tried_in_either_method": [1], "starts": {"HSE06": 2, "r²SCAN": 32}, "largest_force_ev_per_angstrom": 0.015, "relaxed_positions_of_atoms_that_moved_over_0.15_angstrom": {"O4": [4.18, 8.52, 2.56], "O5": [4.28, 3.35, 3.47], "O7": [8.06, 9.31, 9.59], "O8": [1.16, 7.23, 4.52], "O10": [7.55, 1.38, 10.46], "O13": [3.18, 9.24, 11.64], "O14": [4.61, 1.09, 11.19], "O15": [1.37, 7.42, 11.49], "O17": [1.93, 2.98, 0.28], "O19": [2.14, 4.95, 5.2], "O20": [6.34, 3.57, 5.42], "O21": [0.29, 0.21, 0.89], "O23": [7.54, 7.2, 4.73], "O24": [0.87, 10.11, 4.12], "O26": [-0.06, 10.27, 7.01], "O28": [3.83, 4.33, 7.11], "O30": [10.28, 0.03, 9.62], "O31": [2.74, 2.27, 8.37], "O32": [1.68, 2.15, 4.41], "O37": [10.27, 1.55, 2.98], "O38": [8.07, 9.71, 7.23], "O39": [2.83, 6.17, 2.36], "O40": [8.54, 10.53, 1.62], "O41": [8.72, 5.87, 10.93], "O43": [2.82, 5.59, 9.54], "O44": [2.22, 11.09, 10.16], "O47": [0.52, 4.99, 10.35], "O49": [0.96, 8.75, 9.23], "O51": [1.68, 6.81, 7.3], "O52": [6.41, 4.68, 7.83], "O53": [5.31, 0.78, 2.69], "O55": [10.89, 6.56, 1.64], "O56": [10.03, 7.0, 8.69], "O57": [10.08, 2.85, 0.36], "O58": [6.21, 0.96, 6.59], "O59": [9.44, 8.45, 3.41], "O60": [0.37, 3.86, 2.46], "O61": [6.19, 9.53, 0.58], "O62": [7.88, 7.44, 1.25], "O63": [10.3, 8.7, 0.53], "O64": [8.99, 10.8, 4.49], "O68": [3.64, 7.77, 5.07], "O69": [1.24, 8.55, 2.05], "O71": [5.7, 2.01, 8.86], "Zr75": [2.23, 3.16, 6.29], "Zr77": [9.5, 1.91, 10.14], "Zr80": [9.83, 9.04, 8.2], "Zr83": [0.05, 6.17, 6.2], "Zr84": [7.28, 0.49, 3.08], "Zr88": [8.04, 9.1, 0.19], "Zr89": [8.32, 9.02, 5.31], "Zr91": [4.56, 10.46, 1.21], "Zr92": [6.29, 8.22, 8.19], "Zr95": [5.39, 2.9, 6.98], "Zr97": [2.36, 8.75, 3.88], "Zr98": [10.39, 10.01, 2.45], "Zr99": [10.31, 4.87, 0.41], "Zr100": [10.71, 0.99, 5.07], "Zr101": [3.91, 0.75, 9.2], "Zr103": [1.16, 9.66, 11.11], "Zr104": [3.52, 7.3, 0.95], "Zr107": [1.32, 5.5, 3.4], "Zr108": [3.56, 1.54, 3.79], "B109": [0.47, 7.63, 1.15]}}, {"charge": "+1", "unpaired_electrons": 0, "carriers": "some trapped elsewhere in the film", "lowest_of_the_charges_tried_at_fermi_levels": "above 4.63 eV", "formation_energy_in_r2scan_ev": -1.62, "correction_included_in_hse06_ev": 0.4, "bonds_of_the_added_B": "O at 1.43, O at 1.48, O at 1.51, O at 1.52 Å", "trapped_pairs": [{"what": "a pair of electrons", "mainly_on": [{"atom": "Zr101", "share": 0.25, "from_the_added_atom_angstrom": 6.4, "bonds": "O at 2.10, O at 2.12, O at 2.14, O at 2.17, O at 2.20, O at 2.23 Å"}, {"atom": "Zr81", "share": 0.24, "from_the_added_atom_angstrom": 7.4, "bonds": "O at 2.04, O at 2.11, O at 2.15, O at 2.22, O at 2.26, O at 2.36 Å"}]}], "other_minima": [{"uncorrected_energy_over_this_in_hse06_ev": 0.7, "unpaired_electrons": 0, "carriers": "on or beside the defect"}], "unpaired_electrons_tried_in_either_method": [0, 2], "starts": {"HSE06": 2, "r²SCAN": 46}, "largest_force_ev_per_angstrom": 0.021, "relaxed_positions_of_atoms_that_moved_over_0.15_angstrom": {"O4": [4.17, 8.52, 2.57], "O5": [4.25, 3.35, 3.43], "O7": [8.12, 9.29, 9.63], "O8": [1.17, 7.24, 4.55], "O13": [3.18, 9.24, 11.65], "O14": [4.63, 1.11, 11.22], "O15": [1.37, 7.43, 11.5], "O17": [1.92, 2.98, 0.31], "O19": [2.17, 4.95, 5.18], "O21": [0.27, 0.23, 0.9], "O24": [0.84, 10.11, 4.14], "O26": [-0.05, 10.27, 7.03], "O28": [3.8, 4.36, 7.12], "O30": [10.31, 0.04, 9.63], "O31": [2.73, 2.31, 8.35], "O32": [1.65, 2.16, 4.37], "O37": [10.22, 1.54, 2.99], "O39": [2.82, 6.15, 2.35], "O40": [8.53, 10.53, 1.63], "O41": [8.72, 5.88, 10.94], "O43": [2.82, 5.59, 9.55], "O44": [2.23, 11.11, 10.16], "O47": [0.52, 5.0, 10.37], "O49": [0.96, 8.74, 9.25], "O51": [1.66, 6.82, 7.31], "O53": [5.3, 0.77, 2.7], "O55": [10.89, 6.57, 1.65], "O56": [10.04, 6.98, 8.65], "O57": [10.07, 2.87, 0.38], "O58": [6.29, 0.98, 6.56], "O59": [9.42, 8.45, 3.41], "O60": [0.34, 3.88, 2.48], "O61": [6.18, 9.51, 0.56], "O62": [7.87, 7.43, 1.27], "O63": [10.3, 8.71, 0.54], "O64": [8.93, 10.8, 4.56], "O68": [3.66, 7.82, 5.1], "O69": [1.24, 8.56, 2.07], "O71": [5.76, 2.04, 8.89], "Zr75": [2.21, 3.18, 6.27], "Zr77": [9.53, 1.91, 10.16], "Zr80": [9.84, 9.06, 8.22], "Zr83": [0.01, 6.21, 6.23], "Zr84": [7.28, 0.49, 3.11], "Zr88": [8.04, 9.1, 0.2], "Zr91": [4.56, 10.47, 1.2], "Zr92": [6.29, 8.23, 8.18], "Zr97": [2.38, 8.79, 3.9], "Zr98": [10.38, 9.99, 2.46], "Zr99": [10.3, 4.88, 0.42], "Zr100": [10.66, 0.97, 5.09], "Zr101": [3.94, 0.78, 9.16], "Zr103": [1.18, 9.68, 11.12], "Zr104": [3.52, 7.3, 0.96], "Zr107": [1.3, 5.52, 3.41], "Zr108": [3.53, 1.53, 3.78], "B109": [0.48, 7.64, 1.15]}}]}